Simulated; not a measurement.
{"formula": "Ba2AgSn6", "space_group": "P-3m1", "property": "plasma frequency and Fermi velocity", "method": {"name": "r²SCAN", "program": "The DFT code and BoltzTraP2 26.3.1", "known_error": "In our tests on 28 metals, its plasma frequencies missed the measured ones by 13% in the median and were mostly too high, most of all in the magnets Fe and FeSn, at 1.7 and 2.6 times the measured."}, "notes": ["BoltzTraP2 interpolated the bands from 1766 irreducible k-points. The sums over the Fermi surface are at 300 K, without spin–orbit coupling. The plasma frequency is Drude's, unscreened. All electrons are taken to have one mean free path λ, which isn't calculated. Correlations that make electrons heavier are left out.", "The remaining notes are on the crystal's structure and ground state.", "r²SCAN puts grey tin, the reference for Sn, about 0.1 eV per atom too far below white tin, the metal (against the real difference in Mehl et al., arXiv:2010.07168). So a metal's formation energy can be about 0.1 eV too high for each Sn atom, as our fit to measured intermetallics also finds, with a wide scatter. That changes its energy above the hull only where elemental Sn is a competing phase."], "values": {"plasma_frequency_eV": 4.25, "rms_fermi_velocity_1e5_m_per_s": 7.13, "resistivity_times_mean_free_path_1e-16_ohm_m2": 21.3, "lowest_plasma_frequency_eV": 2.8, "highest_plasma_frequency_eV": 4.81, "resistivity_times_mean_free_path_along_best_axis_1e-16_ohm_m2": 16.7, "resistivity_times_mean_free_path_along_worst_axis_1e-16_ohm_m2": 46.5}, "structure": {"cell": {"a": 7.009, "c": 6.285}, "sites": [["Ba", "2d", "1/3", "2/3", 0.1578], ["Ag", "1a", 0, 0, 0], ["Sn", "6i", 0.173, 0.827, 0.6702]], "relaxed_in": "r²SCAN", "starting_structure": "a calculated one from the Alexandria database"}, "ground_state": {"method": "r²SCAN", "program": "dft", "energy_above_hull_meV_per_atom": 43, "magnetic_order": "none"}, "notes_on_the_results": {"notes": ["The plasma frequency is 4.81 eV in the ab plane and 2.80 along c, with a root mean square of 4.25. On their own k-mesh, these sums have 0.40 states per eV and atom at the Fermi level.", "The resistivity times λ is 16.7 × 10⁻¹⁶ Ω m² in the ab plane and 46.5 along c, with a harmonic mean of 21.3."]}, "run_times": {"this_property": ["r²SCAN single point with band energies (9 atoms, 180 k-points, bands at 51 k-points): 24 s on 4 vCPUs (AMD EPYC).", "r²SCAN single point with band energies, 8 runs (9 atoms, 180 k-points): from 13 s (bands at 100 k-points) to 60 s (bands at 1,766 k-points) on 16 vCPUs, summing to 3.0 min.", "BoltzTraP2, band interpolation and Boltzmann transport, 5 runs (9 atoms, 4 bands): from 6 s (100 irreducible k-points) to 25 s (1,766 irreducible k-points) on 4 vCPUs (AMD EPYC), summing to 54 s.", "Together these used 54 vCPU-minutes."]}}